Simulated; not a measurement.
{"formula": "NiRu2Ir3", "space_group": "C2/m", "property": "plasma frequency and Fermi velocity", "method": {"name": "r²SCAN", "program": "The DFT code and BoltzTraP2 26.3.1", "known_error": "In our tests on 28 metals, its plasma frequencies missed the measured ones by 13% in the median and were mostly too high, most of all in the magnets Fe and FeSn, at 1.7 and 2.6 times the measured."}, "notes": ["BoltzTraP2 interpolated the bands from 16422 irreducible k-points. The sums over the Fermi surface are at 300 K, without spin–orbit coupling. The plasma frequency is Drude's, unscreened. All electrons are taken to have one mean free path λ, which isn't calculated. Correlations that make electrons heavier are left out."], "values": {"plasma_frequency_eV": 6.03, "rms_fermi_velocity_1e5_m_per_s": 4.62, "resistivity_times_mean_free_path_1e-16_ohm_m2": 6.85, "lowest_plasma_frequency_eV": 5.59, "highest_plasma_frequency_eV": 6.63, "resistivity_times_mean_free_path_along_best_axis_1e-16_ohm_m2": 5.7, "resistivity_times_mean_free_path_along_worst_axis_1e-16_ohm_m2": 7.74}, "structure": {"cell": {"a": 4.631, "b": 7.994, "c": 4.625, "beta": 109.58}, "sites": [["Ni", "2a", 0, 0, 0], ["Ru", "4g", 0, 0.3308, 0], ["Ir", "2d", 0, 0.5, 0.5], ["Ir", "4h", 0, 0.1658, 0.5]], "relaxed_in": "r²SCAN", "starting_structure": "a calculated one from the Alexandria database"}, "ground_state": {"method": "r²SCAN", "program": "dft", "energy_above_hull_meV_per_atom": 52, "magnetic_order": "none"}, "notes_on_the_results": {"notes": ["The plasma frequency is 6.63 eV at 8° from [101], 5.80 along b and 5.59 at 7° from [10−1], with a root mean square of 6.03. On their own k-mesh, these sums have 0.88 states per eV and atom at the Fermi level.", "The resistivity times λ is 5.70 × 10⁻¹⁶ Ω m² at 11° from [101], 7.49 at 11° from [10−1] and 7.74 along b, with a harmonic mean of 6.85."]}, "run_times": {"this_property": ["r²SCAN single point with band energies (6 atoms, 576 k-points, bands at 256 k-points): 31 s on 4 vCPUs (Intel Xeon).", "r²SCAN single point with band energies, 22 runs (6 atoms, 576 k-points): from 13 s (bands at 320 k-points) to 46 s (bands at 1,493 k-points) on 16 vCPUs (Intel Xeon), summing to 9.0 min.", "BoltzTraP2, band interpolation and Boltzmann transport, 3 runs (6 atoms): from 5 s (8 bands, 256 irreducible k-points) to 16 s (9 bands, 1,880 irreducible k-points) on 4 vCPUs (AMD EPYC), summing to 28 s.", "BoltzTraP2, band interpolation and Boltzmann transport, 2 runs (6 atoms, 9 bands): 84 s (5,700 irreducible k-points) and 13 min (16,422 irreducible k-points) on 32 vCPUs (AMD EPYC).", "Together these used 10 vCPU-hours."]}}